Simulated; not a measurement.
{"formula": "Ti5GaSb2", "space_group": "I4/mcm", "property": "surface energy and work function", "of": {"face": "(1 1 0)", "terminations": ["Ti2Sb2, with 2 Ti at 1.54 Å beneath it as cut", "2 Ti, with Sb at 0.88 Å beneath it as cut"]}, "method": {"name": "r²SCAN on a slab", "program": "dft", "known_error": "In our r²SCAN tests, work functions were 0.2 eV too low on average and up to 0.7 (37 faces of 16 crystals), and five elements' mean surface energies within 21% of measurement; compounds' are untested."}, "notes": ["The surface stress is rough: in our test on one face of a metal, it went from 0.8 to 1.9 N/m with the mesh and the thickness.", "The cut breaks 26.2 Ti–Sb (2.74 to 3.02 Å) and 26.2 Ti–Ti (3.08 to 3.32 Å) bonds per nm², for the two new faces together.", "The slab's two sides differ, so its energy and stress are their means, and any pair of numbers is in the order of the terminations.", "The slab is bare and stoichiometric. A learned potential (PET-OMat) chose its cut and starting positions, from which r²SCAN relaxed it, with its middle held. A reconstruction may have been missed, and no other thickness was tried.", "The values leave out spin–orbit coupling."], "values": {"mean_surface_energy_J_per_m2": 1.71, "work_function_eV": [3.93, 3.83], "mean_tensile_surface_stress_averaged_over_directions_N_per_m": 2.1, "outer_atoms_move_out_from_slab_middle_A": [{"Ti": -0.2, "Sb": 0.09}, {"Ti": -0.11}]}, "structure": {"cell": {"a": 10.426, "c": 5.185}, "sites": [["Ti", "4b", 0, 0.5, 0.25], ["Ti", "16k", 0.0746, 0.2165, 0], ["Ga", "4a", 0, 0, 0.25], ["Sb", "8h", 0.1638, 0.6638, 0]], "relaxed_in": "r²SCAN", "starting_structure": "a calculated one from the Materials Cloud three-dimensional crystals database, as copied in the data set Massive Atomic Diversity", "slab": {"atoms": 32, "thickness_A": 14.7, "surface_cell": {"a": 5.18, "b": 7.82, "gamma": 70.6}}}, "ground_state": {"method": "r²SCAN", "program": "dft", "energy_above_hull_meV_per_atom": 0, "magnetic_order": "none"}, "run_times": {"this_property": ["The learned potential PET-OMat, first guess at the structure, which DFT may not use (16 atoms): 9 s on 4 vCPUs (AMD EPYC).", "The learned potential PET-OMat, screening and relaxations of candidate slabs, 3 runs (at most 112 atoms): from 75 s (1 face) to 3.5 min (12 faces) on 16 vCPUs (AMD EPYC), summing to 6.0 min.", "r²SCAN relaxation in a fixed cell, 2 runs (32 atoms, cell with vacuum): 89 s (28 k-points, 4 steps) and 2.4 min (49 k-points, 5 steps) on 4 vCPUs.", "r²SCAN relaxation in a fixed cell (48 atoms, 25 k-points, cell with vacuum, 6 steps): 41 s on 16 vCPUs (AMD EPYC 9R45).", "r²SCAN single point, 5 runs: from 1.8 min (32 atoms, 121 k-points, cell with vacuum) to 13 min (16 atoms, 1,089 k-points) on 4 vCPUs, summing to 29 min.", "r²SCAN single point (48 atoms, 49 k-points, cell with vacuum): 5 s on one H100 GPU.", "Together these used 4.0 vCPU-hours and 5 s of an H100.", "These runs were for 3 cuts of its faces together."]}}